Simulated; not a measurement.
{"formula": "Ca5Ir", "space_group": "Pnma", "property": "Mössbauer parameters", "of": {"nucleus": "193Ir"}, "method": {"name": "r²SCAN", "program": "dft", "known_error": "These runs use's own PAW data, which differ from the ground state's."}, "notes": ["Spin–orbit coupling is left out, which can move the gradients at and beside Ir. In our tests it moved some heavy elements' by next to nothing, and Bi's in Bi₂Se₃ by over half."], "values": {"sites": {"Ir": {"isomer_shift_mm_per_s": 2.26, "quadrupole_splitting_mm_per_s": 0.91, "Vzz_1e21_V_per_m2": 5.85, "asymmetry": 0.17, "Vzz_axis": "at 20° to its shortest bond (to Ca)"}}}, "structure": {"cell": {"a": 7.621, "b": 15.756, "c": 6.798}, "sites": [["Ca", "4c", 0.091, 0.25, 0.1561], ["Ca", "8d", 0.034, 0.6463, 0.3215], ["Ca", "8d", 0.1943, 0.5667, 0.8586], ["Ir", "4c", 0.2602, 0.25, 0.5341]], "relaxed_in": "r²SCAN", "starting_structure": "a calculated one from the Materials Project"}, "ground_state": {"method": "r²SCAN", "program": "dft", "energy_above_hull_meV_per_atom": 0, "magnetic_order": null}, "notes_on_the_results": {"notes": ["The parameters are for atoms at rest. Velocities are for the γ ray of 73 keV. The splitting has the sign of eQVzz, for the ground level's tabulated quadrupole moment Q of +751 mb (Stone, IAEA, INDC(NDS)-0833, 2021).", "By Löwdin's projections in the DFT code, Ir's d orbitals hold 8.41 electrons, and dxy + dx²−y² − (dxz + dyz)/2 − dz² is −0.01, with z along the axis of Vzz. These counts move charge from anions to cations, so they compare only between sites with like neighbours, and to about 0.03 electron. A positive imbalance makes Vzz more positive, but uneven p orbitals, which aren't counted, often outweigh it.", "The isomer shift is against Ir metal, from the density at the nucleus by a straight line that is fitted to the measured shifts of 7 sites. So few sites make the known error itself unsure, and five of them are complex ions, which we calculated in salts of our own choice."]}, "run_times": {"this_property": ["r²SCAN single point with electric field gradients (24 atoms, 252 k-points): 74 s on 16 vCPUs (Intel Xeon).", "r²SCAN single point with electric field gradients on a coarser k-mesh as a check (24 atoms, 120 k-points): 3.2 min on 4 vCPUs (Intel Xeon).", "r²SCAN single point (24 atoms, 120 k-points): 37 s on 16 vCPUs (AMD EPYC).", "Together these used 42 vCPU-minutes."]}}